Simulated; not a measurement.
{"formula": "La2RhPd3Ga4", "space_group": "P-4m2", "property": "Bader charges", "method": {"name": "r²SCAN, with Bader's analysis of the density", "program": "our DFT code", "known_error": "In our tests on over 100 crystals, our DFT code's and VASP's mean charges of an element differed by 0.01 e in the median, and by about 0.3 e at most, in perchlorates, where our DFT code's match a calculation with all the electrons."}, "notes": ["Sites are numbered by element in the order of the structure's list, and are given only where an element's atoms differ by 0.05 e or more.", "A Bader charge is not an oxidation state: in a salt it's usually smaller, and in an alloy it also counts how the atoms share the space.", "Our own script averages the atoms' charges, and gives any maximum of the density on a bond between two like atoms of a non-metal or metalloid to those atoms.", "Electrons between the atoms, as in an electride, count as an atom's unless the density has a maximum there."], "values": {"mean_charges_e": {"La": 1.6, "Rh": -0.82, "Pd": -1.0, "Ga": 0.15}, "charges_of_unlike_sites_e": {"Pd1": -0.75, "Pd2": -1.12}, "mean_basin_volumes_Å3": {"La": 21.8, "Rh": 20.9, "Pd": 21.8, "Ga": 15.8}}, "structure": {"cell": {"a": 4.336, "c": 10.274}, "sites": [["La", "2g", 0, 0.5, 0.2495], ["Rh", "1a", 0, 0, 0], ["Pd", "1b", 0.5, 0.5, 0], ["Pd", "2g", 0, 0.5, 0.631], ["Ga", "1c", 0.5, 0.5, 0.5], ["Ga", "1d", 0, 0, 0.5], ["Ga", "2g", 0, 0.5, 0.8764]], "relaxed_in": "r²SCAN", "starting_structure": "a calculated one from the Alexandria database"}, "ground_state": {"method": "r²SCAN", "program": "our DFT code", "energy_above_hull_meV_per_atom": 9, "magnetic_order": "none"}, "run_times": {"this_property": ["Our DFT code, r²SCAN single point with Bader charges (10 atoms, 486 k-points): 48 s on 4 vCPUs (AMD EPYC)."]}}